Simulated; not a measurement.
{"formula": "Fe3GaN", "space_group": "Cmcm", "property": "relaxed structure and formation energy", "method": {"name": "r²SCAN", "program": "dft", "known_error": "On magnetic metals in our tests, it missed measured formation enthalpies by 0.08 eV per atom and volumes by 2% on average. Its competing phases and elements may have used any of our builds. Put on one zero, their energies agreed within 0.13 meV per atom in nine of ten, but about one magnetic run in fifty ended in another state."}, "notes": ["A learned potential took the relaxation's first steps, and DFT finished it. No distortion of lower symmetry was looked for, except any that an order of spins or orbitals brings, so the crystal may be unstable against one.", "The hull is built from a list of measured and predicted phases of these elements, in the same method. Most of those were relaxed by a learned potential and then loosely by DFT, which in a few left the potential's cell as it was.", "In our tests the cohesive energies of 22 transition metals missed by 0.4 eV per atom on average, and a compound carries its elements' errors in proportion.", "The states at the Fermi level are averaged over about 0.1 eV.", "A label such as Fe1 counts that element's sites, in the structure's order.", "r²SCAN can give a metal moments that are too large, or that the real one lacks, and can choose the wrong order.", "r²SCAN puts the magnetic metals Cr, Fe and Co too low in energy beside many of their compounds, so this crystal's energy above the hull may be too high."], "structure": {"cell": {"a": 2.738, "b": 10.013, "c": 8.126}, "sites": [["Fe", "4c", 0, 0.0135, 0.25], ["Fe", "8f", 0, 0.3601, 0.0148], ["Ga", "4c", 0, 0.752, 0.25], ["N", "4a", 0, 0, 0]], "relaxed_in": "r²SCAN", "before_relaxation": {"source": "a calculated one from the Alexandria database", "space_group": "Cmcm", "cell": {"a": 2.768, "b": 9.989, "c": 7.767}, "sites": [["Fe", "4c", 0, 0.0166, 0.25], ["Fe", "8f", 0, 0.3702, 0.0232], ["Ga", "4c", 0, 0.7495, 0.25], ["N", "4a", 0, 0, 0]]}}, "values": {"formation_energy_eV_per_atom": -0.043, "energy_above_hull_meV_per_atom": 218, "cohesive_energy_eV_per_atom": 4.37, "band_gap_eV": 0.0, "states_at_fermi_level_per_eV_per_atom": 0.48, "unenhanced_sommerfeld_coefficient_mJ_per_K2_per_mol_of_atoms": 1.12, "density_g_per_cm3": 7.49, "volume_Å3_per_atom": 11.14, "magnetic_order": "ferrimagnetic", "kind_of_order_is_decided_in_this_method": true, "net_moment_μB_per_formula_unit": 2.46, "dimensions_of_bonding": 3, "is_polar": false, "nearest_neighbours_Å": {"Fe–N": 1.96, "Fe–Ga": 2.43}, "neighbours": {"Fe1": "2 N at 2.04 Å (172° apart), 3 Ga (1 at 2.62 and 2 at 2.75 Å) and 10 Fe (2 at 2.74, 4 at 2.81 and 4 at 2.85 Å)", "Fe2": "2 N at 1.96 Å (88° apart), 3 Ga (1 at 2.43 and 2 at 2.59 Å) and 9 Fe at 2.61 to 2.85 Å", "Ga": "9 Fe at 2.43 to 2.75 Å and 2 Ga at 2.74 Å", "N": "6 Fe (4 at 1.96 and 2 at 2.04 Å) [NFe₆ octahedron]"}, "lowest_mixture_of_other_formulas": [{"formula": "Fe", "share_of_atoms": 0.6}, {"formula": "GaN", "space_group": "P6_3mc", "share_of_atoms": 0.4, "formation_energy_eV_per_atom": -0.653, "structure_is_from": "the Materials Project"}], "energy_above_that_mixture_meV_per_atom": 218}, "notes_on_the_results": {"notes": ["The formation energy is relative to ferromagnetic bcc Fe, α-Ga and N₂ molecules.", "Another structure of this formula, one from the Materials Project in space group R-3m, lies 43 meV per atom below the crystal. That structure has a formation energy of −0.086 eV per atom and 11.1 Å³ per atom, and is listed with 5 atoms in its primitive cell. On its own mesh of k-points, that structure's gap is zero in r²SCAN (a full calculation may find another magnetic order, and a gap that differs by about 1 eV)."]}, "run_times": {"relaxation_and_ground_state": ["The learned potential PET-OMat, first guess at the structure, which DFT may not use (10 atoms): 9 s on 4 vCPUs (AMD EPYC).", "r²SCAN single point, 17 runs (10 atoms): from 9 s (432 k-points, light settings) to 71 s (432 k-points, spin-polarised, light settings) on 4 vCPUs, summing to 9.2 min.", "r²SCAN single point, 23 runs (spin-polarised): from 8 s (10 atoms, 432 k-points, light settings) to 41 s (20 atoms, 450 k-points) on 16 vCPUs, summing to 8.0 min.", "r²SCAN relaxation, 8 runs (spin-polarised): from 25 s (10 atoms, 432 k-points, 10 steps) to 52 s (20 atoms, 168 k-points, 8 steps) on 16 vCPUs, summing to 5.1 min.", "r²SCAN single point with band energies (10 atoms, 900 k-points, bands at 355 k-points, spin-polarised): 64 s on 16 vCPUs (Intel Xeon).", "Together these used 4.4 vCPU-hours."]}}